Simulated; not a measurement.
{"formula": "PrIrP", "space_group": "I4_1md", "property": "surface energy and work function", "of": {"face": "(0 0 1)", "terminations": ["half a plane of Pr, with P at 1.12 Å beneath it as cut", "half a plane of Pr, with Ir at 1.26 Å beneath it as cut"]}, "method": {"name": "r²SCAN on a slab", "program": "our DFT code", "known_error": "In our r²SCAN tests, work functions were 0.2 eV too low on average and up to 0.7 (37 faces of 16 crystals), and five elements' mean surface energies within 21% of measurement; compounds' are untested."}, "notes": ["The surface stress is rough: in our test on one face of a metal, it went from 0.8 to 1.9 N/m with the mesh and the thickness.", "The cut leaves half of one plane on each side, and a face that ends in a whole plane can have very different values.", "The cut breaks 17.5 Pr–Ir (3.08 to 3.18 Å), 17.5 Pr–P (3.13 to 3.18 Å) and 5.8 Ir–P (2.38 Å) bonds per nm², for the two new faces together.", "The slab's two sides differ, so its energy and stress are their means, and any pair of numbers is in the order of the terminations.", "The slab is bare and stoichiometric. A learned potential (PET-OMat) chose its cut and starting positions, from which r²SCAN relaxed it, with its middle held. A reconstruction may have been missed, and no other thickness was tried.", "The values leave out spin–orbit coupling.", "The remaining notes are on the crystal's structure and ground state.", "A real form can lie above another if it is made at high pressure or temperature. DFT can also misrank two forms, as r²SCAN puts rutile above anatase, and hcp Co above bcc.", "Pr is calculated as trivalent, with its 4f electrons held in the core, so their moment and levels are left out. Its PAW file is pslibrary's, regenerated with an added f projector that was set by agreement with VASP.", "The ground state's values with spin–orbit coupling are our DFT code's without it, plus the changes that VASP finds in r²SCAN, since our DFT code can't add it with our PAW files that hold 4f electrons in the core."], "caution": "The crystal's structure or ground state is in some doubt; see the notes after the results.", "values": {"mean_surface_energy_J_per_m2": 1.67, "work_function_eV": [1.93, 2.3], "mean_tensile_surface_stress_averaged_over_directions_N_per_m": -0.3, "outer_atoms_move_out_from_slab_middle_A": [{"Pr": -0.38}, {"Pr": -0.37}]}, "structure": {"cell": {"a": 4.136, "c": 14.181}, "sites": [["Pr", "4a", 0, 0, 0], ["Ir", "4a", 0, 0, 0.4114], ["P", "4a", 0, 0, 0.5792]], "relaxed_in": "r²SCAN", "starting_structure": "a calculated one from the Materials Project", "slab": {"atoms": 24, "thickness_A": 14.2, "surface_cell": {"a": 5.85, "b": 5.85, "gamma": 90.0}}}, "ground_state": {"method": "r²SCAN", "program": "our DFT code", "energy_above_hull_meV_per_atom": 58, "magnetic_order_without_4f_moments": "none"}, "notes_on_the_results": {"notes": ["Another cut of this face gives 1.69 J/m², as the mean of its two sides.", "The remaining notes are on the crystal's structure and ground state.", "The crystal lies 58 meV per atom above another structure of this formula, one from Alexandria in space group P2_13."]}, "run_times": {"this_property": ["The learned potential PET-OMat, first guess at the structure, which DFT may not use (6 atoms): 11 s on 4 vCPUs (AMD EPYC).", "The learned potential PET-OMat, screening and relaxations of candidate slabs, 3 runs (at most 112 atoms): from 23 s (1 face) to 2.6 min (12 faces) on 16 vCPUs (AMD EPYC), summing to 3.6 min.", "Our DFT code, r²SCAN relaxation in a fixed cell, 4 runs (cell with vacuum): from 20 s (12 atoms, 81 k-points, 5 steps) to 66 s (24 atoms, 45 k-points, 6 steps) on 16 vCPUs (AMD EPYC), summing to 2.9 min.", "Our DFT code, r²SCAN single point, 5 runs: from 22 s (12 atoms, 10×10×10 k-mesh) to 67 s (24 atoms, 112 k-points, cell with vacuum) on 16 vCPUs (AMD EPYC), summing to 3.5 min.", "Our DFT code, r²SCAN single point, 3 runs (6 atoms): from 67 s (1,960 k-points) to 2.2 min (1,904 k-points) on 4 vCPUs (AMD EPYC), summing to 5.3 min.", "Together these used 3.0 vCPU-hours.", "These runs were for 4 cuts of its faces together."]}}